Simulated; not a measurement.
{"property": "how strain changes a hop's barrier", "host": "zinc-blende BAs", "formula": "BAs", "defect": "an interstitial Sn", "symbol": "Sn_i", "method": "Plane-wave PAW DFT, in a supercell of 256 sites with one k-point away from Γ, Gaussian smearing of 0.01 eV and no symmetry, at 0 K and without vibrations, dispersion or spin–orbit coupling. The starts are the lowest form and the highest saddle of the lowest path for long-range travel that a search with elastic bands had found in r²SCAN, without strain and with an older build. r²SCAN relaxed the atoms to 0.005 eV/Å without strain, and to 0.01 at each strain of the series. The saddle, to twice those forces, came from a minimum-mode search that tested its curvature and order once but not its ends, and was mostly followed by relaxations across that mode and our own Newton steps along it. HSE06 and PBEsol each moved the atoms again, without strain. Each method has its own lattice and elastic constants, and its cutoff's middle is 450 eV in r²SCAN, 390 eV in HSE06 and 390 eV in PBEsol. Each relaxed cell was searched for lower electronic states. A strained one starts from the unstrained structure and magnetic order, so another form may come lower under strain. Dipoles come from the stress less the perfect supercell's, averaged over the defect's own symmetry.", "known_error": "This kind missed its check against measurements. The main methods missed five measured migration volumes, all small, by 93% of their mean size on average. Only one was in a host with a gap, germanium, where r²SCAN has the right sign but over twice the size. No saddle's anisotropy was checked. A migration volume can depend on the supercell's size, mostly in oxides and Ge. In r²SCAN a larger supercell changed 13 of 77 migration volumes by over 10% and 0.5 Å³, with a median of 19% among those. Ten of them were among the 32 in oxides, and two among the five in Ge.", "definitions": "Strain and stress are positive in tension. The conventional cell's a lies along x and its b in the plane of x and y, and tensors are listed as xx, yy, zz, yz, xz and xy. The elastic dipole is minus the formation energy's slope in the strain, with the atoms' chemical potentials fixed. The relaxation volume is that energy's slope in the pressure, where 1 Å³ is 6.24 meV/GPa. It's the crystal's change of volume at a fixed number of sites. An atom's listed neighbours are only its nearest, and may leave out bonds that are over about a tenth longer. The barrier is the saddle's energy over the lowest form's, which needn't lie beside it, and leaves out the defect's formation. The migration dipole is the saddle's less the mean over the lowest form's orientations, and a positive migration volume means that pressure raises the barrier. Under biaxial strain the crystal is a film on the named plane with a free face, and under uniaxial stress a bar along the named direction with free sides, both by linear elasticity. Planes or directions that are alike in r²SCAN are listed apart where another method tells them apart. They may be alike only by chance. Otherwise that method's state has less symmetry, or a slight distortion was averaged away in r²SCAN, and then which of them is singled out is arbitrary. Slopes are for the printed orientation under each equivalent plane or direction. The series takes at each sign the one that lowers the energy most, as if the defect could turn, and does so for the form and the saddle separately, so it gives the easiest copy of this hop, which needn't be enough for long-range travel. The barrier's slopes hold only while a strain splits the lowest form's orientations by less than kT.", "notes": ["In its lowest form the added Sn has taken a site of B, and the lattice nearby has made room for the B that it ousted.", "This charge needn't be the stable one at a given Fermi level."], "host_crystal": {"space_group": "F-43m", "a_b_c_Å": {"r²SCAN": [4.785, 4.785, 4.785], "HSE06": [4.771, 4.771, 4.771], "PBEsol": [4.768, 4.768, 4.768]}, "volume_per_atom_Å3": {"r²SCAN": 13.69, "HSE06": 13.58, "PBEsol": 13.55}, "bulk_modulus_GPa": {"r²SCAN": 140, "HSE06": 146, "PBEsol": 140}, "elastic_constants_in_r²SCAN_GPa": {"C11": 289, "C12": 66, "C44": 157}, "band_gap_eV": {"r²SCAN": 1.38, "HSE06": 1.82, "PBEsol": 1.08}, "gap_under_pressure_meV_per_GPa": {"r²SCAN": -7.0, "HSE06": -6.7, "PBEsol": -7.1}}, "lowest_form": {"charge": 0, "net_spin_μB": 0, "structure_in_r²SCAN": {"point_group_within_0.04_Å": "m", "in_words": "One Sn has 1 B at 2.33 Å, 3 As at 2.45 to 2.46 Å and 1 As at 2.72 Å, and lies 0.62 Å from a site of B, which in the perfect crystal has 4 neighbours at a mean 2.07 Å. One B has 1 B at 1.56 Å and 2 As at 1.98 Å, and lies 0.87 Å from a site of B, which in the perfect crystal has 4 neighbours at a mean 2.07 Å. One B has 1 B at 1.56 Å and 2 As at 1.92 to 1.96 Å, and lies 0.77 Å from a site of B, which in the perfect crystal has 4 neighbours at a mean 2.07 Å. The host's other largest moves are As by 0.75 Å, As by 0.40 Å, As by 0.40 Å and B by 0.30 Å.", "nearest_atoms_Å": ["B 0.66 0.40 -0.40", "B -0.80 0.80 -0.80", "Sn 0.15 -1.20 1.20", "As -1.45 2.08 -2.08", "As -1.96 -0.31 0.31", "As 1.37 -0.51 -2.00", "As 1.37 2.00 0.51", "As 1.40 -0.21 3.06", "As 1.40 -3.06 0.21", "As -1.28 -2.84 2.84", "B -2.70 -1.71 -0.88"]}, "Bader_charges_and_volumes_in_r²SCAN": "Sn +0.89 e and 17.6 Å³; B +0.33 e and 7.6 Å³; B -0.25 e and 10.0 Å³; the perfect host's As -0.21 e and 18.7 Å³; the perfect host's B +0.21 e and 8.7 Å³", "elastic_dipole_eV": {"r²SCAN": [49.0, 27.6, 27.6, 4.1, 4.1, -4.1], "HSE06": [49.0, 28.1, 28.1, 4.0, 4.0, -4.0], "PBEsol": [45.5, 26.9, 26.9, 3.7, 3.8, -3.8]}, "relaxation_volume_Å3": {"r²SCAN": 39.6, "HSE06": 38.6, "PBEsol": 37.8}}, "saddle": {"charge": 0, "net_spin_μB": 0, "structure_in_r²SCAN": {"point_group_within_0.04_Å": "m", "in_words": "One Sn has 1 B at 2.35 Å, 4 As at 2.41 to 2.61 Å and 1 B at 2.81 Å, and lies 0.43 Å from a site of B, which in the perfect crystal has 4 neighbours at a mean 2.07 Å. One B lies between the sites, with 1 B at 1.75 Å, 3 As at 2.13 to 2.15 Å and 1 Sn at 2.35 Å. One B lies between the sites, with 1 B at 1.75 Å and 3 As at 2.05 to 2.06 Å. A site of B, which in the perfect crystal has 4 neighbours at a mean 2.07 Å, is empty, with 1 As at 1.83 Å and 3 As at 2.10 to 2.17 Å from its middle. The host's other largest moves are As by 0.62 Å and As by 0.55 Å.", "nearest_atoms_Å": ["B 1.16 0.45 -0.45", "Sn -0.87 1.28 -1.28", "B 0.17 -0.56 0.56", "As -1.86 -0.34 0.34", "As 0.82 0.08 2.40", "As 0.82 -2.40 -0.08", "As -1.69 -2.36 2.36", "As 3.20 0.04 -0.04", "As 0.96 -0.09 -2.52", "As 0.96 2.52 0.10", "As -1.99 2.79 -2.79"]}, "Bader_charges_and_volumes_in_r²SCAN": "Sn +0.78 e and 18.5 Å³; B -0.26 e and 8.3 Å³; B +0.30 e and 7.5 Å³", "elastic_dipole_eV": {"r²SCAN": [33.9, 26.7, 26.7, -2.5, -0.5, 0.5], "HSE06": [34.0, 26.6, 27.2, -2.5, 0.6, 1.0], "PBEsol": [31.0, 25.5, 24.8, -2.8, -2.3, -0.9]}, "relaxation_volume_Å3": {"r²SCAN": 33.2, "HSE06": 32.2, "PBEsol": 30.9}}, "hop": {"largest_moves_between_its_ends": "B by (1.3, -1.2, 0.3) Å, Sn by (1.4, 0.4, -0.4) Å and As by (0.0, 0.7, -0.8) Å", "barrier_eV": {"r²SCAN": 2.78, "HSE06": 2.82, "PBEsol": 2.17}, "migration_dipole_eV": {"r²SCAN": [-0.8, -8.0, -8.0, -2.5, -0.5, 0.5], "HSE06": [-1.1, -8.5, -7.9, -2.5, 0.6, 1.0], "PBEsol": [-2.1, -7.7, -8.3, -2.8, -2.3, -0.9]}, "migration_volume_Å3": {"r²SCAN": -6.4, "HSE06": -6.5, "PBEsol": -6.9}, "slopes_of_the_barrier": {"meV_per_%_of_biaxial_strain": {"(0 0 1)": {"r²SCAN": 52, "HSE06": 59, "PBEsol": 55}, "(0 1 0)": {"r²SCAN": 52, "HSE06": 50, "PBEsol": 65}, "(1 0 0)": {"r²SCAN": 156, "HSE06": 159, "PBEsol": 149}}, "meV_per_%_of_strain_under_uniaxial_stress": {"[1 1 0]": {"r²SCAN": 20, "HSE06": 18, "PBEsol": 36}, "[1 -1 0]": {"r²SCAN": 31, "HSE06": 39, "PBEsol": 18}, "[1 0 -1]": {"r²SCAN": 20, "HSE06": 30, "PBEsol": 9}, "[0 1 1]": {"r²SCAN": 102, "HSE06": 104, "PBEsol": 101}, "[0 1 -1]": {"r²SCAN": 52, "HSE06": 52, "PBEsol": 45}, "[1 0 1]": {"r²SCAN": 31, "HSE06": 19, "PBEsol": 55}}}, "classical_rates_with_an_assumed_prefactor_of_1e13_per_s": {"at_400_°C": {"log10_of_hops_per_s": {"r²SCAN": -7.8, "HSE06": -8.1, "PBEsol": -3.2}, "factor_at_1_GPa_of_pressure": {"r²SCAN": 2.0, "HSE06": 2.0, "PBEsol": 2.1}, "range_of_the_methods_in_decades": 4.9}}}, "agreement_of_the_methods": "Each of the defect's volumes and slopes has 3 methods. Of the 12 that aren't close to zero, they agree on every sign, and their range is a median 13% of the largest size.", "series_in_r²SCAN": {"hydrostatic_pressure": {"volume_change_%": [-1.5, 0.0, 1.5], "pressure_GPa": [2.18, 0.0, -2.04], "lowest_form": {"change_in_formation_energy_meV": [529, 0, -514], "mean_distance_from_Sn_to_its_1_nearest_B_Å": [2.317, 2.325, 2.333]}, "saddle": {"change_in_formation_energy_meV": [442, 0, -432], "mean_distance_from_Sn_to_its_1_nearest_B_Å": [2.341, 2.345, 2.35]}, "barrier_eV": [2.698, 2.785, 2.866]}, "biaxial_strain_on_(0 0 1)_unless_another_is_named": {"strain_%": [-2.0, -1.0, 0.0, 1.0, 2.0], "stress_GPa": [-7.02, -3.38, 0.0, 3.12, 6.01], "volume_change_per_unit_strain": 1.54, "lowest_form": {"plane": ["(1 0 0)", "(1 0 0)", null, "(0 0 1)", "(0 0 1)"], "change_in_formation_energy_meV": [656, 328, 0, -638, -1272], "mean_distance_from_Sn_to_its_1_nearest_B_Å": [2.306, 2.316, 2.325, 2.333, 2.346]}, "saddle": {"plane": ["(1 0 0)", "(1 0 0)", null, "(0 0 1)", "(0 0 1)"], "change_in_formation_energy_meV": [756, 378, 0, -493, -998], "mean_distance_from_Sn_to_its_1_nearest_B_Å": [2.416, 2.378, 2.345, 2.367, 2.408]}, "barrier_eV": [2.884, 2.835, 2.785, 2.929, 3.059]}, "uniaxial_stress_along_[1 1 0]_unless_another_is_named": {"strain_%": [-1.0, 0.0, 1.0], "stress_GPa": [-3.29, 0.0, 3.1], "volume_change_per_unit_strain": 0.76, "lowest_form": {"direction": ["[0 1 -1]", null, "[1 -1 0]"], "change_in_formation_energy_meV": [118, 0, -365], "mean_distance_from_Sn_to_its_1_nearest_B_Å": [2.318, 2.325, 2.329]}, "saddle": {"direction": ["[0 1 1]", null, "[1 1 0]"], "change_in_formation_energy_meV": [152, 0, -254], "mean_distance_from_Sn_to_its_1_nearest_B_Å": [2.395, 2.345, 2.337]}, "barrier_eV": [2.819, 2.785, 2.896]}}, "run_times": ["r²SCAN relaxation and search for lower states of the perfect supercell, in the DFT code (256 atoms): 276 s on 16 vCPUs (AMD EPYC).", "r²SCAN relaxation and search for lower states, in the DFT code (257 atoms): 798 s on 16 vCPUs (Intel Xeon).", "r²SCAN relaxations and searches for lower states under strain of the perfect supercell, in the DFT code, 7 runs (256 atoms): 374 to 1,316 s each on 16 vCPUs (AMD EPYC, Intel Xeon).", "r²SCAN relaxations and searches for lower states under strain, in the DFT code (257 atoms): 3,156 s on 16 vCPUs (AMD EPYC 9755).", "r²SCAN saddle search and search for lower states, in the DFT code (257 atoms): 2,965 s on 16 vCPUs (Intel Xeon).", "r²SCAN saddle searches and searches for lower states under strain, in the DFT code (257 atoms): 14,269 s on 16 vCPUs (Intel Xeon 6975P-C).", "HSE06 relaxation and search for lower states of the perfect supercell, in the DFT code (256 atoms): 41 s on one H200.", "HSE06 relaxation and search for lower states, in the DFT code (257 atoms): 53 s on one H100.", "HSE06 saddle search and search for lower states, in the DFT code (257 atoms): 196 s on one H100.", "PBEsol relaxation and search for lower states of the perfect supercell, in the DFT code (256 atoms): 328 s on 16 vCPUs (AMD EPYC 9755).", "PBEsol relaxation and search for lower states, in the DFT code (257 atoms): 242 s on 16 vCPUs (AMD EPYC 9755).", "PBEsol saddle search and search for lower states, in the DFT code (257 atoms): 1,360 s on 16 vCPUs (Intel Xeon 6975P-C)."]}